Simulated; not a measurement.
{"formula": "Nb3Rh", "space_group": "Pm-3n", "property": "core-level shift in X-ray photoemission", "of": {"line": "Nb 3d", "reference": "niobium, in space group 229"}, "method": {"name": "r²SCAN without spin–orbit coupling, with a core electron lifted to the Fermi level on one atom in a supercell of 32 atoms, and the valence electrons relaxed (ΔSCF). Our own script subtracts the reference crystal's result", "program": "VASP 6.6.1", "known_error": "In our tests on 43 lines of metals it missed the measured shifts by 0.3 eV on average, and Pd's and Pt's in intermetallics were about 0.6 too high."}, "notes": ["A positive shift is a higher binding energy than the reference's. The initial-state part is from the level's depth in the ground state, and the screening part is positive where the hole is screened less well than in the reference. Satellites, vibrations and surfaces are left out.", "The level's depth is from the crystal's own cell, and the screening part from two runs of the supercell with the same settings, with the hole and without. There the hole's atom is a species of its own, and the others may have softer PAW files.", "The reference was calculated at its measured structure."], "values": {"binding_energy_from_the_fermi_level_eV": 202.96, "binding_energy_shift_eV": 0.66, "initial_state_part_eV": 0.64, "screening_part_eV": 0.02, "counted_from": "the Fermi level", "reference_counted_from": "the Fermi level"}, "structure": {"cell": {"a": 5.149}, "sites": [["Nb", "6c", 0.25, 0, 0.5], ["Rh", "2a", 0, 0, 0]], "relaxed_in": "r²SCAN", "starting_structure": "a measured one from the Crystallography Open Database"}, "ground_state": {"method": "r²SCAN", "program": "our DFT code", "energy_above_hull_meV_per_atom": 0, "magnetic_order": "none"}, "run_times": {"this_property": ["VASP, r²SCAN ground state with its core levels, 2 runs: 19 s (1 atom, 23×23×23 k-mesh) and 49 s (8 atoms, 686 k-points) on 16 vCPUs (AMD EPYC).", "VASP, r²SCAN ΔSCF core-level binding energy from a ground state and a core-hole run, 2 runs (4×4×4 k-mesh): 7.2 min (27 atoms) and 10 min (32 atoms) on 16 vCPUs (AMD EPYC).", "Together these used 5.0 vCPU-hours.", "Its runs, timed or not, include those on its reference."]}}